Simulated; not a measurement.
{"formula": "Fe3Al5", "space_group": "P4/mmm", "property": "electron–phonon coupling and superconductivity", "method": {"name": "An attempt at harmonic phonons and their coupling to the electrons by linear response in r²SCAN, without spin–orbit coupling, and then at the isotropic Eliashberg equations, with an assumed μ* of 0.13, the conventional value (arXiv:cond-mat/9604124), which we take at the phonons' root mean square energy", "program": "dft", "known_error": "In our tests on 39 superconductors it gave 0.3 to 5.5 times the measured transition temperature, and typically 1.3 times, on 20 its λ was typically 1.5 times the value inferred from experiment, and a few metals that hardly superconduct, or don't, got transitions of up to 12 K."}, "notes": ["The remaining notes are on the crystal's structure and ground state.", "r²SCAN puts the magnetic metals Cr, Fe and Co too low in energy beside many of their compounds, so one that has been made can seem unstable, most of all where that element is among its competing phases.", "r²SCAN can give a metal moments that are too large, or that the real one lacks, and can choose the wrong order."], "caution": "Some of these results are doubtful; see the notes after them.", "values": {"electron_phonon_coupling_lambda": null, "superconducting_temperature_K": null}, "structure": {"cell": {"a": 2.967, "c": 11.348}, "sites": [["Fe", "1a", 0, 0, 0], ["Fe", "2h", 0.5, 0.5, 0.3729], ["Al", "1b", 0, 0, 0.5], ["Al", "2g", 0, 0, 0.2638], ["Al", "2h", 0.5, 0.5, 0.1149]], "relaxed_in": "r²SCAN", "starting_structure": "a guess, made by putting other elements into another crystal's structure, and relaxing or resizing it with learned potentials"}, "ground_state": {"method": "r²SCAN", "program": "dft", "energy_above_hull_meV_per_atom": 33, "magnetic_order": "antiferromagnetic"}, "notes_on_the_results": {"notes": ["No value is given. The ground state has moments, which a run in PBEsol didn't keep, and this calculation is of the crystal without them.", "Its Fermi surface has features that are too fine for the mesh. There were 2 runs, in which the phonons' mesh, the k-points and the Fermi surface's mesh stood for supercells of the following widths. At 11, 34 and 91 Å, the Fermi surface wasn't well resolved, and λ was 0.17. At 11, 34 and 136 Å, the same happened. No larger mesh was tried, by our limits on a calculation's memory and time. The run's numbers follow all the same. They may be far off.", "The DFT code relaxed the crystal again in r²SCAN, where its volume is 2.1% smaller. Linear response gave its harmonic phonons and their coupling to the electrons, on a mesh that stands for a supercell 11 Å wide. The electrons' smearing of 0.4 eV, with which the phonons were calculated, can hide a weak charge-density wave. For the sums over the Fermi surface, the phonons and their coupling were interpolated onto a much denser mesh.", "Coupling: λ = 0.17, with 0.30 states per eV per atom at r²SCAN's Fermi level. The phonons that couple have a logarithmic mean of 26.0 meV and a root mean square of 30.5 meV, so λ⟨ω²⟩ = 155 meV². That product goes inversely as the mass of the atoms that move, so it weighs light atoms most, and compares the strength of scattering only between crystals of like masses. The highest phonon is 56.1 meV.", "Phonons under 25.6 meV give half of λ. By wavevector, the 29% of the zone that couples most strongly gives half. The three lowest of the 24 branches give 33%. By the atoms that move, Fe gives 0.08 and Al gives 0.08.", "Transition: the isotropic Eliashberg equations give none down to 0.1 K with an assumed repulsion of μ* = 0.13, or even 0.10.", "The coupling makes the electrons 1 + λ = 1.17 times as heavy, and with that their heat capacity over the temperature is γ = 6.59 mJ/(mol K²) per formula unit. The bands alone give a plasma energy of E = 2.8 eV and a Fermi speed of v = 0.35 × 10⁶ m/s, in the mean over directions. With no isotropic transition, no gap, penetration depth or coherence length is given.", "With an eighth of the points on the mesh for the Fermi surface, λ comes out within 1%. The density of states on the mesh for the Fermi surface is 10% above the converged one, so λ is probably about as much too high. The figure that is given for the states at the Fermi level is the converged one, and not the mesh's. These numbers are from the run at 11, 34 and 136 Å. At q = (0, 0, 0.5), q = (0.5, 0, 0.5) and q = (0.5, 0.5, 0.5) in the reciprocal axes of the cell that is given, where a distortion would double the primitive cell, the phonons are merely interpolated, so an instability there could be missed."]}, "run_times": {"this_property": ["r²SCAN single point, 2 runs (8 atoms): 4 s (98 k-points) and 11 s (864 k-points) on 4 vCPUs (Intel Xeon).", "r²SCAN relaxation (8 atoms, 392 k-points, 6 steps): 10 s on 4 vCPUs (Intel Xeon).", "r²SCAN DFPT electron–phonon coupling with its ground state, Boltzmann resistivity and Eliashberg equations, 2 runs (8 atoms, 432 k-points, 16-point q-mesh): 7.2 min (8,192-point fine k- and q-mesh) and 11 min (27,648-point fine k- and q-mesh) on 60 vCPUs (Intel Xeon).", "Together these used 18 vCPU-hours."]}}